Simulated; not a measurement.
{"formula": "SrP5", "space_group": "Pnma", "property": "electric field gradients and quadrupole couplings", "method": {"name": "r²SCAN", "program": "dft", "known_error": "In our tests on 74 crystals, 83 quadrupole couplings of various elements lay typically 10% from the measured ones, and within 25% four times in five, though small ones can be far off."}, "notes": ["The gradients are for atoms at rest. Vzz is the tensor's principal value of largest size. A coupling is the size of eQVzz/h, for the isotope's tabulated quadrupole moment Q (Stone, IAEA, INDC(NDS)-0833, 2021). A site's number counts its element's sites in the structure's order."], "caution": "Some of these results are doubtful; see the notes after them.", "values": {"sites": {"Sr": {"Vzz_1e21_V_per_m2": -3.07, "asymmetry": 0.39, "Vzz_axis": "towards a neighbouring P", "isotope": "87Sr", "quadrupole_coupling_size_MHz": 22.6, "highest_NQR_line_MHz": 3.72}, "P1": {"Vzz_1e21_V_per_m2": -11.6, "asymmetry": 0.02}, "P2": {"Vzz_1e21_V_per_m2": -9.47, "asymmetry": 0.03}, "P3": {"Vzz_1e21_V_per_m2": -8.65, "asymmetry": 0.86}, "P4": {"Vzz_1e21_V_per_m2": -7.96, "asymmetry": 0.53}}}, "structure": {"cell": {"a": 12.58, "b": 6.474, "c": 6.372}, "sites": [["Sr", "4c", 0.0916, 0.25, 0.0638], ["P", "4c", 0.1925, 0.25, 0.5153], ["P", "4c", 0.3361, 0.25, 0.9749], ["P", "4c", 0.3592, 0.25, 0.6343], ["P", "8d", 0.0718, 0.007, 0.6098]], "relaxed_in": "r²SCAN", "starting_structure": "a calculated one from the Open Quantum Materials Database"}, "ground_state": {"method": "r²SCAN", "program": "dft", "energy_above_hull_meV_per_atom": 104, "magnetic_order": "none"}, "notes_on_the_results": {"notes": ["At P1, P2, P3 and P4, a coarser mesh of k-points may change the gradient by up to a quarter, or by 0.04 × 10²¹ V/m² where it is small.", "Where the asymmetry is near 1, Vzz's sign and axis say little.", "The remaining notes are on the crystal's structure and ground state.", "Another structure of this formula, one built by analogy with a form of YbP₅, in space group P2_1, lies 48 meV per atom below the crystal."]}, "run_times": {"this_property": ["r²SCAN single point with electric field gradients, 2 runs (24 atoms): 18 s (180 k-points) and 40 s (392 k-points) on 16 vCPUs (Intel Xeon)."]}}